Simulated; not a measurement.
{"formula": "Cs4AuIBr2", "space_group": "P2/m", "property": "effective masses", "method": {"name": "r²SCAN+rVV10 without spin–orbit coupling or phonons, as the bare bands' conductivity masses, averaged over each edge's carriers at 300 K", "program": "The DFT code and BoltzTraP2 26.3.1", "known_error": "We have no test on bands as narrow as its holes', whose masses depend strongly on the functional, and whose real carriers often hop as small polarons, while in our tests the electrons' masses of 12 semiconductors were 8% off HSE06's."}, "notes": ["A carrier's mass is the harmonic mean over directions.", "The distance to the next band is the least at one k-point, among the states within 0.1 eV of the edge.", "A density-of-states mass gives the effective density of states at 300 K, and can lie under the conductivity mass where a band isn't parabolic.", "Spin–orbit coupling on its heavy atoms can change the masses markedly.", "Coordinates of k are in the reciprocal axes of the conventional cell.", "The remaining notes are on the crystal's structure and ground state.", "In our tests on compounds of Rh, Ir, Pd, Pt or Au with oxygen or a halogen, the gap in r²SCAN+rVV10 was typically 30 to 50% narrower than HSE06's, which may itself be too wide."], "values": {"electron_mass_mₑ": 0.82, "electron_masses_by_direction_mₑ": {"along b": 0.6, "along [101]": 0.63, "along [10−1]": 2.3}, "electron_density_of_states_mass_mₑ": 1.1, "effective_density_of_conduction_states_at_300_K_per_cm3": 2.9e+19, "conduction_bottom_at": "zone-boundary point k = (0, 0, 0.5)", "distance_to_the_next_conduction_band_eV": 0.36, "hole_mass_mₑ": 5.7, "hole_masses_by_direction_mₑ": {"along b": 2.6, "at 8° from [10−1]": 9.8, "at 8° from [101]": 27}, "hole_density_of_states_mass_mₑ": 5.1, "effective_density_of_valence_states_at_300_K_per_cm3": 2.9e+20, "valence_top_at": "zone-boundary point k = (0, 0.5, 0.5)", "distance_to_the_next_valence_band_eV": 0.72}, "structure": {"cell": {"a": 8.965, "b": 5.175, "c": 8.995, "beta": 109.39}, "sites": [["Cs", "2m", 0.2376, 0, 0.738], ["Cs", "2n", 0.2443, 0.5, 0.2561], ["Au", "1a", 0, 0, 0], ["I", "1e", 0.5, 0.5, 0], ["Br", "1f", 0, 0.5, 0.5], ["Br", "1g", 0.5, 0, 0.5]], "relaxed_in": "r²SCAN+rVV10", "starting_structure": "a calculated one from the Alexandria database"}, "ground_state": {"method": "r²SCAN+rVV10", "program": "dft", "energy_above_hull_meV_per_atom": 66, "magnetic_order": "none"}, "run_times": {"this_property": ["r²SCAN+rVV10 single point with band energies, 5 runs (8 atoms, 32 k-points): from 7 s (bands at 46 k-points) to 24 s (bands at 320 k-points) on 16 vCPUs (Intel Xeon), summing to 78 s.", "BoltzTraP2, band interpolation and Boltzmann transport (8 atoms, 3 bands, 547 irreducible k-points): 3 s on 4 vCPUs (AMD EPYC).", "Together these used 21 vCPU-minutes."]}}